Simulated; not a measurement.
{"formula": "Hg3In4I4", "space_group": "P-1", "property": "relaxed structure and formation energy", "method": {"name": "r²SCAN+rVV10", "program": "our DFT code"}, "notes": ["A learned potential took the relaxation's first steps, and DFT finished it. No distortion of lower symmetry was looked for, except any that an order of spins or orbitals brings, so the crystal may be unstable against one.", "The values with spin–orbit coupling rest on a further run, with no atom moved. All the others leave it out. In our tests on six compounds, our DFT code and VASP differed by 0.01 eV per atom on average in the coupling's effect on the formation energy.", "The hull is built from a list of measured and predicted phases of these elements, in the same method. Most of those were relaxed by a learned potential and then loosely by DFT, which in a few left the potential's cell as it was.", "A label such as Hg1 counts that element's sites, in the structure's order.", "Our list of phases has no other structure of this formula, so none was compared."], "caution": "Some of these results are doubtful; see the notes after them.", "values": {"formation_energy_eV_per_atom": -0.335, "energy_above_hull_meV_per_atom": 45, "cohesive_energy_eV_per_atom": 2.03, "band_gap_eV": 0.6, "gap_is_direct": false, "least_direct_gap_eV": 1.09, "density_g_per_cm3": 6.96, "volume_Å3_per_atom": 34.04, "magnetic_order": "none", "formation_energy_with_spin_orbit_eV_per_atom": -0.31, "band_gap_with_spin_orbit_eV": 0.52, "least_direct_gap_with_spin_orbit_eV": 1.0, "dimensions_of_bonding": 3, "is_polar": false, "nearest_neighbours_Å": {"Hg–Hg": 3.07, "Hg–In": 3.1, "In–I": 3.16}, "neighbours": {"Hg1": "2 In at 3.10 Å and 2 Hg at 3.31 Å", "Hg2": "2 Hg at 3.07 and 3.31 Å and 2 In at 3.12 and 3.15 Å", "In1": "2 Hg at 3.10 and 3.15 Å, 5 I at 3.18 to 3.66 Å and 1 In at 3.48 Å", "In2": "1 Hg at 3.12 Å, 4 I at 3.16 to 3.36 Å and 2 In at 3.31 and 3.48 Å [InI₄, all to one side, with angles of 79 to 162°; 2 more I at 3.88 to 3.90 Å]", "I1": "5 In at 3.16 to 3.66 Å", "I2": "4 In at 3.18 to 3.55 Å"}, "lowest_mixture_of_other_formulas": [{"formula": "InI", "space_group": "Cmcm", "share_of_atoms": 0.727, "formation_energy_eV_per_atom": -0.522, "structure_is_from": "the Materials Project"}, {"formula": "Hg", "share_of_atoms": 0.273}], "energy_above_that_mixture_meV_per_atom": 45}, "structure": {"cell": {"a": 6.61, "b": 6.644, "c": 9.399, "alpha": 71.82, "beta": 78.9, "gamma": 74.02}, "sites": [["Hg", "1a", 0, 0, 0], ["Hg", "2i", 0.3866, 0.0793, 0.1382], ["In", "2i", 0.1835, 0.5381, 0.198], ["In", "2i", 0.3353, 0.7409, 0.4507], ["I", "2i", 0.1898, 0.1791, 0.5464], ["I", "2i", 0.2587, 0.5499, 0.8209]], "relaxed_in": "r²SCAN+rVV10", "before_relaxation": {"source": "a calculated one from the Alexandria database", "space_group": "P-1", "cell": {"a": 6.784, "b": 6.891, "c": 9.696, "alpha": 72.26, "beta": 77.57, "gamma": 74.1}, "sites": [["Hg", "1a", 0, 0, 0], ["Hg", "2i", 0.3739, 0.0723, 0.1443], ["In", "2i", 0.168, 0.5353, 0.1986], ["In", "2i", 0.331, 0.7428, 0.4642], ["I", "2i", 0.1869, 0.1888, 0.5415], ["I", "2i", 0.2734, 0.5462, 0.8228]]}}, "notes_on_the_results": {"notes": ["With a gap as narrow as this crystal's, r²SCAN+rVV10 can put the wrong valley lowest, as it does in Ge.", "Through its 5 I, In1 shares edges with 5 In, and corners with 7 In (In–I–In 59 to 159°). Through its 4 I, In2 shares edges with 4 In, and corners with 7 In (In–I–In 59 to 162°). That count leaves out Hg.", "The formation energy is relative to solid Hg, fcc In and solid I₂.", "No moments survive from a start with parallel spins.", "The band gap is indirect, from a point near k = (−0.37, 0.42, 0.19) to a point near k = (−0.27, 0.07, 0.06). The least direct gap lies at a point near k = (0.39, 0.44, 0.42). Here k is in the reciprocal axes of the conventional cell.", "At its size, the gap in r²SCAN+rVV10 is typically 20 to 40% too narrow, by our tests, and can be under half the real one."], "on_the_method": {"known_error": "On compounds with a large volume per atom in our tests, it missed measured formation enthalpies by 0.06 eV per atom and volumes by 1.7% on average. Its competing phases and elements may have used any of our builds. Put on one zero, their energies agreed within 0.13 meV per atom in nine of ten, but about one magnetic run in fifty ended in another state."}}, "run_times": {"relaxation_and_ground_state": ["The learned potential PET-MAD, first guess at the structure, which DFT may not use (11 atoms): 12 s on 4 vCPUs (AMD EPYC).", "Our DFT code, r²SCAN+rVV10 single point, 2 runs (11 atoms): 11 s (32 k-points, spin-polarised) and 17 s (144 k-points) on 16 vCPUs (Intel Xeon).", "Our DFT code, r²SCAN+rVV10 single point (11 atoms, 40 k-points): 22 s on 4 vCPUs (Intel Xeon).", "Our DFT code, r²SCAN+rVV10 relaxation, 2 runs (11 atoms): 22 s (120 k-points, 2 steps) and 37 s (60 k-points, 9 steps) on 16 vCPUs (Intel Xeon).", "Our DFT code, r²SCAN+rVV10 single point with band energies, 3 runs (11 atoms, 75 k-points): from 18 s (bands at 83 k-points) to 24 s (bands at 195 k-points) on 16 vCPUs (Intel Xeon), summing to 62 s.", "Our DFT code, r²SCAN+rVV10+SOC single point with band energies (11 atoms, 40 k-points, bands at 15 k-points): 28 s on 16 vCPUs (Intel Xeon).", "Together these used 49 vCPU-minutes."]}}